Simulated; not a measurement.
{"formula": "C5H12F5N2P", "space_group": "Cc", "property": "refractive index and optical absorption", "method": {"name": "r²SCAN+rVV10 by independent particles, moved to HSE06's gap, without excitons, local fields, phonons or spin–orbit coupling", "program": "dft", "known_error": "In our tests on three crystals of molecules or rare-gas atoms the refractive index was 6 to 9% too high, partly because their relaxed cells are denser than the measured ones."}, "notes": ["The onsets rest on HSE06's gap, which is too narrow in such crystals, and leave out excitons, which lower a real edge and so take back much of that error, or reverse it. In our two tests, that gap lay 0.3 and 0.4 eV above the measured edge of absorption.", "Coordinates of k are in the reciprocal axes of the conventional cell.", "The remaining notes are on the crystal's structure and ground state.", "In a crystal of molecules, the gap in r²SCAN+rVV10 was typically 35 to 45% narrower than by G₀W₀ in our tests."], "caution": "Some of these results are doubtful; see the notes after them.", "values": {"refractive_index_at_long_wavelengths": 1.56, "electronic_permittivity": 2.43, "refractive_index_at_589_nm": 1.58, "refractive_index_at_589_nm_by_polarisation": {"at 27° from c": 1.49, "along b": 1.59, "at 35° from a": 1.65}, "birefringence_at_long_wavelengths": 0.14, "birefringence_at_589_nm": 0.16, "abbe_number": 41, "onset_of_direct_absorption_at_1_per_μm_eV": 5.02, "onset_above_band_gap_eV": 0.08, "onset_of_direct_absorption_at_10_per_μm_eV": 5.04, "direct_absorption_at_589_nm_per_μm": 0, "efficiency_of_an_ideal_solar_cell_0.5_μm_thick_by_direct_absorption_percent": 0.0}, "structure": {"cell": {"a": 5.974, "b": 13.59, "c": 10.386, "beta": 98.15}, "sites": [["C", "4a", 0, 0.0371, 0], ["C", "4a", 0.0727, 0.2048, 0.9267], ["C", "4a", 0.145, 0.3852, 0.4023], ["C", "4a", 0.2167, 0.448, 0.8425], ["C", "4a", 0.2424, 0.1547, 0.1416], ["H", "4a", -0.0219, 0.4162, 0.4077], ["H", "4a", 0.0031, 0.1771, 0.8316], ["H", "4a", 0.0694, 0.419, 0.881], ["H", "4a", 0.1407, 0.3514, 0.3066], ["H", "4a", 0.1742, 0.2235, 0.174], ["H", "4a", 0.1638, 0.4749, 0.7439], ["H", "4a", 0.1854, 0.3304, 0.4781], ["H", "4a", 0.2425, 0.2328, 0.922], ["H", "4a", 0.2441, 0.1002, 0.2171], ["H", "4a", 0.3433, 0.3915, 0.8406], ["H", "4a", 0.4136, 0.1691, 0.1211], ["H", "4a", 0.4707, 0.235, 0.4562], ["P", "4a", 0.1405, 0.0801, 0.5786], ["N", "4a", 0.0971, 0.1253, 0.0228], ["N", "4a", 0.3044, 0.4674, 0.4206], ["F", "4a", 0.1194, 0.0384, 0.7233], ["F", "4a", 0.1657, 0.1241, 0.4351], ["F", "4a", 0.2584, 0.1795, 0.6433], ["F", "4a", 0.3882, 0.0302, 0.5842], ["F", "4a", 0.3951, 0.3685, 0.0744]], "relaxed_in": "r²SCAN+rVV10", "starting_structure": "a measured one from the Crystallography Open Database"}, "ground_state": {"method": "r²SCAN+rVV10", "program": "dft", "energy_above_hull_meV_per_atom": 154, "magnetic_order": "none"}, "notes_on_the_results": {"notes": ["Every transition is moved up by 1.05 eV, which makes the least direct gap 5.02 eV, as in HSE06. The band gap in HSE06 is 4.94 eV, and without phonons nothing is absorbed between the two.", "The transition across r²SCAN+rVV10's least direct gap, at a point near k = (0.29, 0, 0.08), is weak: its Kane energy 2|p|²/m is 0.78 eV, as a mean over polarisations. The first transition at that point whose mean Kane energy is 1 eV or more lies 2.47 eV higher. But absorption is strong just above that gap, so the transition across the least direct gap doesn't describe the edge.", "Some polarisation reaches 1 per μm at 5.02 eV, but from 5.57 to 6.95 eV none does, and only at 7.23 eV do they all. The first polarisation lies at 31° from a and the last at 40° from a, 71° apart. In between, the strongest absorption falls back to 0.00 per μm, at 5.60 eV.", "Up to 12 eV, the mean ε₂, smoothed by 0.1 eV, has 5 peaks, of which the lowest in energy and the most prominent are 3.1 at 5.2 eV, 1.2 at 7.4 eV, 0.55 at 8.9 eV and 1.3 at 10.6 eV.", "A weaker band lies below the main absorption, and the onset at 1 per μm may be either's.", "The remaining notes are on the crystal's structure and ground state.", "Its volume ends 8% smaller than in the measured structure from which it began. The calculation leaves out thermal and zero-point expansion."]}, "run_times": {"this_property": ["HSE06 single point with band energies (50 atoms, 20 k-points, bands at 5 k-points): 53 s on 16 vCPUs (Intel Xeon).", "r²SCAN+rVV10 single point with independent-particle optics (50 atoms, 45 k-points, 192 bands, k·p interpolation between the k-points): 68 s on 16 vCPUs (Intel Xeon).", "r²SCAN+rVV10 single point with independent-particle optics (50 atoms, 45 k-points, 1 k-point for the optics, 72 empty bands): 40 s on 16 vCPUs (Intel Xeon).", "Together these used 43 vCPU-minutes."]}}